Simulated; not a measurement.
{"formula": "Ag2F5", "space_group": "C2/m", "property": "refractive index and optical absorption", "method": {"name": "r²SCAN by independent particles, moved to HSE06's gap, without excitons, local fields, phonons or spin–orbit coupling", "program": "dft", "known_error": "We have no test on magnets, and in our tests on 54 other crystals with direct gaps over 1.2 eV, it missed the refractive index measured below the gap by 3% on average."}, "notes": ["The onsets share the error of HSE06's gap. We have no test on such magnets, and in our tests on 44 magnetic insulators of 3d metals HSE06 missed the measured gap by 0.7 eV on average.", "The remaining notes are on the crystal's structure and ground state.", "r²SCAN can choose the wrong magnetic order, or give one to a crystal that really has none."], "caution": "Some of these results are doubtful; see the notes after them.", "structure": {"cell": {"a": 7.89, "b": 12.717, "c": 4.899, "beta": 125.93}, "sites": [["Ag", "2a", 0, 0, 0], ["Ag", "2b", 0, 0.5, 0], ["Ag", "4f", 0.25, 0.25, 0.5], ["F", "4g", 0, 0.1532, 0], ["F", "4h", 0, 0.2863, 0.5], ["F", "4i", 0.2985, 0, 0.2865], ["F", "8j", 0.2166, 0.39, 0.2305]], "relaxed_in": "r²SCAN", "starting_structure": "a calculated one from the Alexandria database"}, "values": {"refractive_index_at_long_wavelengths": 2.61, "electronic_permittivity": 6.79, "refractive_index_at_589_nm": 3.8, "refractive_index_at_589_nm_by_polarisation": {"at 24° from a": 2.73, "at 60° from c": 3.93, "along b": 4.69}, "birefringence_at_long_wavelengths": 0.967, "birefringence_at_589_nm": 1.964, "abbe_number": null, "onset_of_direct_absorption_at_1_per_μm_eV": 1.77, "onset_above_band_gap_eV": 0.05, "onset_of_direct_absorption_at_10_per_μm_eV": 1.81, "direct_absorption_at_589_nm_per_μm": 34, "efficiency_of_an_ideal_solar_cell_0.5_μm_thick_by_direct_absorption_percent": 26.6}, "ground_state": {"method": "r²SCAN", "program": "dft", "energy_above_hull_meV_per_atom": 0, "magnetic_order": "antiferromagnetic"}, "notes_on_the_results": {"notes": ["Every transition is moved up by 1.38 eV, which makes the least direct gap 1.77 eV, as in HSE06. The band gap in HSE06 is 1.72 eV, and without phonons nothing is absorbed between the two.", "The transition across r²SCAN's least direct gap is forbidden or nearly so: its Kane energy 2|p|²/m is under 0.01 eV. No transition at that point up to 3.0 eV higher has a mean Kane energy of 1 eV. But absorption is strong just above that gap, so the transition across the least direct gap doesn't describe the edge.", "Some polarisation reaches 1 per μm at 1.77 eV, and at 1.92 eV all of them do, a spread of 0.15 eV. The first polarisation lies at 4° from a and the last nearly perpendicular to the ab plane, 90° apart.", "Up to 9 eV, the mean ε₂, smoothed by 0.1 eV, has peaks of 17 at 2.2 eV and 3.5 at 4.9 eV.", "Light of 589 nm lies above the direct gap, so the index there is the real part of a complex one, which we haven't tested and which can change fast with the wavelength. The mean index doesn't rise from 656 nm to 486, where it is 3.81 and 1.81, so it has no Abbe number.", "Sunlight (AM1.5G) offers 21.8 mA/cm² above the band gap of 1.72 eV, of which a film 500 nm thick on a mirror, with no reflection at its front, absorbs 20.3 by direct transitions. With only the radiative loss of a perfect absorber with that gap, a film's efficiency would be 26.6%. That is as uncertain as the absorption near the edge.", "The shift exceeds the gap that it corrects, so the strength of the absorption near the edge is uncertain. Where that absorption is strong, the index is uncertain too, even at long wavelengths. In a magnet one shift for all transitions is crude, and those within an ion's own shell, which colour many such crystals, are missing.", "The remaining notes are on the crystal's structure and ground state.", "The crystal's relaxation began in space group P-1 with 14 atoms in the primitive cell, and ended within 0.03 Å of the higher symmetry of space group C2/m.", "Without a U, the gap in r²SCAN of a compound with moments on an open d shell can be several times too narrow."]}, "run_times": {"this_property": ["HSE06 single point with band energies (28 atoms, 3×3×3 k-mesh, bands at 9 k-points, spin-polarised): 94 s on 16 vCPUs (AMD EPYC).", "r²SCAN single point with independent-particle optics (28 atoms, 105 k-points, 231 bands, k·p interpolation between the k-points, spin-polarised): 2.7 min on 16 vCPUs (AMD EPYC).", "r²SCAN single point with independent-particle optics (28 atoms, 105 k-points, 1 k-point for the optics, 33 empty bands, spin-polarised): 61 s on 16 vCPUs (AMD EPYC).", "Together these used 84 vCPU-minutes."]}}